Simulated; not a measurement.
{"step": "AlH2(Me-amd)* → AlH(Me-amd)* + H*", "abbreviations": {"Me-amd": "N,N'-dimethylacetamidinate, C4H9N2"}, "face": "RuAl(100)", "about": "Part of a network of reactions for the thermal atomic layer deposition of RuAl on itself. The slab was cut from the crystal at rev-vdW-DF2's lattice (a = 2.993 Å), and is 8.8 Å thick, with its lowest 57% of atoms held and Al outermost. In rev-vdW-DF2 it had the lowest surface energy of 8 endings of 5 low-index faces that aren't polar, each in its smallest cell, at chemical potentials midway between those of the film's equilibria with its two neighbouring solids. In rev-vdW-DF2's tests of this slab with Cl, CO and an adatom, a finer k-mesh than the energies' moved an energy of adsorption by up to 0.02 eV (0.9%), a wider cell (where the site was the same) by 0.02 eV (0.9%), and more held layers by 0.02 eV (1.2%), where the percentages are of those energies' mean size.", "method": "Plane-wave PAW DFT in our DFT code. rev-vdW-DF2 made the structures and vibrations, from starts that learned potentials proposed, and r²SCAN+rVV10, optB88-vdW and RPBE are single points on those structures. optB88-vdW is close kin to rev-vdW-DF2, so their agreement shows little, and RPBE has no dispersion, so it binds large fragments too weakly. A star marks what is adsorbed. Each fragment is alone in its cell on a clean face, where a film that grows is crowded and rough. Energies are electronic, with no zero-point energy unless they say so. The slab is Al48Ru36, with its lowest 48 atoms held, in a cell of 1.07 nm² by 27.5 Å, with a dipole correction. Its k-mesh is 2×2 shifted for structures and 3×3 for energies, which are extrapolated from a Gaussian smearing of 0.2 eV. Each energy had a search for lower electronic states. rev-vdW-DF2's also tested for a magnet, and the other methods have spin only where it found one. Wavenumbers are with the slab held still, so by the reduced mass the stretch of a bond to one of its atoms is too low, by up to about half where that atom is much the lighter. Reactants and products are each at their lowest found, and apart, from runs that aren't among those timed here. Free molecules and solids were relaxed in rev-vdW-DF2 too, in cells and meshes of their own, and each method has one cutoff for them and the slab. Atoms count as bonded within 1.22 times the sum of their covalent radii plus 0.1 Å, and hollows of different stacking aren't told apart.", "search": "The learned potential PET-MAD began 18 scans and 40 guesses with the bonds half made, and refined the lowest, which it also tried at 24 other places. Another learned potential climbed from 32 copies of the lowest tops. DFT tried 3 of the lowest paths, and a lower one may exist. Moves between sites and conformers are taken to be faster than the step. One calculator jumped between all these structures, which is the likely cause of any warning on its trajectory's energy.", "known_errors": ["Against 15 barriers of small molecules on Ru, Rh, Ir and NiAl, derived from measurements (three are those of functionals that match molecular beams, one of them RPBE), the mean absolute error was 0.41 eV (46% of the mean size) in rev-vdW-DF2, 0.50 (55%) in r²SCAN+rVV10, 0.35 (39%) in optB88-vdW and 0.16 (18%) in RPBE. On average rev-vdW-DF2 put the 7 from the gas 0.56 eV (77%) too low, the 5 splittings on the surface 0.29 eV (31%) too low and the 3 recombinations 0.28 eV (22%) too high. In rev-vdW-DF2, 29 differences between them of over 0.2 eV (0.87 on average) were 58% off, and 86% had the right sign. So rev-vdW-DF2 missed our pass mark (0.2 eV and 25%, with differences under 50% off and 85% right in sign). RPBE met it. Trends between faces are barely tested. No measured case had a halogen, a precursor or a large ligand, or was on Mo or a silicide.", "In all 26 whole reactions that were checked against tabulated enthalpies (of metal halides, carbonyls and RuO₄), all four methods put the way from the gaseous precursor to the film too far uphill, by a mean 1.6 to 1.9 eV a molecule (47% to 57% of the mean size). Their spread doesn't show this error, and how it's shared among the steps is unknown.", "A random 162 steps were searched again on PET-MAD alone, about three times as hard and from another seed. In rev-vdW-DF2 its top was over 0.1 eV lower (about 14% of a typical barrier) in 24, and that much higher in 11. Only 10 of the lower ones were converged saddles that lead to the products, and those were at most 0.5 eV lower.", "As a test of the program alone, VASP made r²SCAN+rVV10 single points on the same structures for 1099 steps of smaller fragments without spin. Its barriers differed from our DFT code's by a mean 0.004 eV (0.6% of their mean size), and by at most 0.03."], "outcome": "The top is a saddle that was converged on DFT's forces, with a negative curvature along its mode. DFT relaxations from its two sides gave the structures before and after it. Those could stop at 0.05 eV/Å, so either may be a shelf and no true minimum.", "top_above_the_reactants_eV": {"rev-vdW-DF2": 1.13, "r²SCAN+rVV10": 1.35, "optB88-vdW": 1.12, "RPBE": 1.09, "range": "0.26 eV, 22% of their mean size (0.23 eV without RPBE)"}, "top_above_the_free_molecule_eV": {"rev-vdW-DF2": -1.35, "r²SCAN+rVV10": -1.38, "optB88-vdW": -1.37, "RPBE": -0.23, "range": "1.15 eV, 106% of their mean size (0.03 eV without RPBE)", "signs": "agree"}, "reaction_energy_eV": {"rev-vdW-DF2": 0.55, "r²SCAN+rVV10": 0.91, "optB88-vdW": 0.52, "RPBE": 0.65, "range": "0.39 eV, 59% of their mean size (0.39 eV without RPBE)", "signs": "agree"}, "rates": {"about": "By transition-state theory, at kT/h over the highest in free energy of the top and the two sides, with no tunnelling, diffusion or count of equivalent paths. Where two fragments meet, a constant is per site, and is to be multiplied by both coverages. The adsorbate's atoms vibrate harmonically on a rigid slab, with imaginary modes and those under 50 cm⁻¹ raised to that, which understates the entropy of what is loosely bound.", "°C": [200, 300, 400], "forward": {"rev-vdW-DF2_zero_point_change_to_the_top_eV": -0.09, "rev-vdW-DF2_prefactor_over_the_top_at_300_°C_per_s": "1.2e+13", "log10_rate_constant_per_s": {"rev-vdW-DF2": [1.9, 3.9, 5.3], "r²SCAN+rVV10": [-0.5, 2.0, 3.7], "optB88-vdW": [2.0, 4.0, 5.4], "RPBE": [2.3, 4.2, 5.6], "range": [2.8, 2.2, 1.9], "range_without_RPBE": [2.5, 2.0, 1.7]}}, "backward": {"rev-vdW-DF2_zero_point_change_to_the_top_eV": -0.05, "rev-vdW-DF2_prefactor_over_the_top_at_300_°C_per_s": "1.6e+13", "log10_rate_constant_per_s": {"rev-vdW-DF2": [7.6, 8.6, 9.3], "r²SCAN+rVV10": [9.1, 9.8, 10.4], "optB88-vdW": [7.3, 8.4, 9.1], "RPBE": [9.1, 9.8, 10.4], "range": [1.8, 1.4, 1.3], "range_without_RPBE": [1.8, 1.4, 1.3]}}, "from_the_gas": {"about": "Of an ideal gas that is trapped at every collision, and then either leaves or takes this step, on 15 sites a nm².", "collisions_per_site_and_s_at_10_Pa": [7600.0, 6900.0, 6300.0], "log10_chance_per_collision": {"rev-vdW-DF2": [0.0, 0.0, 0.0], "r²SCAN+rVV10": [0.0, 0.0, 0.0], "optB88-vdW": [0.0, 0.0, 0.0], "RPBE": [-4.3, -4.6, -4.8], "range": [4.3, 4.6, 4.8], "range_without_RPBE": [0.0, 0.0, 0.0]}}}, "in_rev-vdW-DF2": {"apart": {"AlH2(Me-amd)*": "Al to 4 Al and 1 Ru; N to 1 Al; H to 1 Al (×2)", "AlH(Me-amd)*": "Al to 4 Al and 1 Ru; N to 1 Al (×2); H to 1 Al", "H*": "H to 1 Al"}, "along_the_path": {"before": {"eV_against_the_top_on_the_structures_mesh": -1.15, "parting_Al1–H17_Å": 1.72, "bonded": "Al to 4 Al and 1 Ru; N to 1 Al; H to 1 Al (×2)"}, "top": {"eV_against_the_top_on_the_structures_mesh": 0.0, "parting_Al1–H17_Å": 3.19, "bonded": "Al to 4 Al and 1 Ru; N to 1 Al; H to 1 Al (×2)"}, "after": {"eV_against_the_top_on_the_structures_mesh": -0.55, "parting_Al1–H17_Å": 4.67, "bonded": "Al to 4 Al and 1 Ru; N to 1 Al (×2); H to 1 Al (×2)"}}, "at_the_top": {"bonds_to_the_slab_Å": {"Al1–Ru(s)": [2.48], "Al1–Al(s)": [2.53, 2.61, 2.87, 2.88], "N12–Al(s)": [2.05], "H17–Al(s)": [1.77], "H18–Al(s)": [1.82]}, "own_bonds_Å": {"Al1–N6": 1.91, "C2–N6": 1.46, "N6–C7": 1.34, "C7–C8": 1.5, "C7–N12": 1.34, "N12–C13": 1.46, "Al1–H18": 1.74}, "bader_charge_e": -1.11, "bader_charges_e": {"Al1": 1.5, "C2": 0.33, "N6": -1.41, "C7": 1.0, "C8": 0.01, "N12": -1.34, "C13": 0.32}, "work_function_eV": {"clean": 3.36, "with_it": 2.69}, "d_band_centre_of_the_bonded_atoms_when_clean_eV": -1.24, "largest_move_of_a_slab_atom_Å": 0.4, "wavenumbers_cm-1": "433i 51 65 82 104 130 144 176 192 208 221 229 264 282 331 384 441 523 554 563 617 639 816 958 999 1028 1063 1082 1092 1100 1135 1162 1210 1330 1344 1363 1383 1408 1417 1427 1430 1442 1449 1455 1501 2880 2910 2924 2941 2961 2983 2997 3017 3061", "structure_Å": "Al1 0.00 0.00 1.59; C2 0.39 -2.24 3.55; H3 -0.64 -2.39 3.22; H4 0.95 -3.17 3.34; H5 0.38 -2.07 4.64; N6 0.95 -1.10 2.82; C7 2.20 -0.67 3.07; C8 2.99 -1.27 4.19; H9 4.04 -0.97 4.15; H10 2.94 -2.36 4.13; H11 2.58 -0.98 5.18; N12 2.68 0.30 2.28; C13 3.72 1.16 2.85; H14 3.62 1.25 3.94; H15 3.60 2.17 2.44; H16 4.75 0.82 2.61; H17 0.69 3.12 1.60; H18 -1.64 -0.50 1.91; Ru(s) 0.31 -0.03 -0.87; Al(s) -1.97 -0.59 0.12; Al(s) 0.74 -2.27 -0.01; Al(s) -0.07 2.24 0.26; Al(s) 2.51 0.34 0.24"}}, "notes": ["No barrier was sought between the gas and its adsorbed state."], "run_times": ["a search for a fragment's poses with the learned potential PET-MAD (102 atoms): 1,093 s on 16 vCPUs (Intel Xeon).", "a search for a step's saddles with the learned potential PET-MAD (102 atoms): 3,562 s on 16 vCPUs (Intel Xeon).", "rev-vdW-DF2 search for a saddle and its ends in our DFT code, with the learned potential PET-MAD choosing the steps, 2 runs (102 atoms): 409 to 926 s each on 16 vCPUs (AMD EPYC, Intel Xeon).", "rev-vdW-DF2 relaxation of a slab in our DFT code (84 atoms): 28 s on 16 vCPUs (AMD EPYC).", "rev-vdW-DF2 single point on a slab in our DFT code, with a search for lower electronic states, 3 runs (84 to 102 atoms): 16 to 278 s each on 16 vCPUs (AMD EPYC).", "r²SCAN+rVV10 single point on a slab in our DFT code, with a search for lower electronic states, 2 runs (84 to 102 atoms): 105 to 183 s each on 16 vCPUs (AMD EPYC).", "optB88-vdW single point on a slab in our DFT code, with a search for lower electronic states, 2 runs (84 to 102 atoms): 30 to 45 s each on 16 vCPUs (AMD EPYC).", "RPBE single point on a slab in our DFT code, with a search for lower electronic states, 2 runs (84 to 102 atoms): 25 to 35 s each on 16 vCPUs (AMD EPYC).", "searches for saddles and their ends with a learned potential, and not DFT (102 atoms): 29 s on one shared H100.", "rev-vdW-DF2 force constants of an adsorbate by finite differences in our DFT code, 3 runs (102 atoms): 432 to 618 s each on 16 vCPUs (AMD EPYC, Intel Xeon)."]}